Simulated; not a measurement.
{"formula": "Bi2CuO4", "space_group": "I4/mmm", "property": "relaxed structure and formation energy", "method": {"name": "r²SCAN", "program": "dft", "known_error": "On oxides and halides in our tests, it missed measured formation enthalpies by 0.07 eV per atom and volumes by 1% on average. Its competing phases and elements may have used any of our builds. Put on one zero, their energies agreed within 0.13 meV per atom in nine of ten, but about one magnetic run in fifty ended in another state."}, "notes": ["A learned potential took the relaxation's first steps, and DFT finished it. No distortion of lower symmetry was looked for, except any that an order of spins or orbitals brings, so the crystal may be unstable against one.", "The values with spin–orbit coupling rest on a further run, with no atom moved and the spins started along c. All the others leave it out. In our tests on four compounds of Pb, formation energies lay 0.12 eV per atom below measured enthalpies on average without the coupling, and 0.03 below with it.", "The hull is built from a list of measured and predicted phases of these elements, in the same method. Most of those were relaxed by a learned potential and then loosely by DFT, which in a few left the potential's cell as it was.", "In our tests the cohesive energies of 22 transition metals missed by 0.4 eV per atom on average, and a compound carries its elements' errors in proportion.", "Without spin–orbit coupling, which lowers free atoms of Tl, Pb, Bi and Po, the cohesive energy is too high.", "A label such as O1 counts that element's sites, in the structure's order.", "The formation energy is relative to rhombohedral Bi, fcc Cu and O₂ molecules.", "The relaxed crystal is itself among the listed phases, one from the Materials Project.", "r²SCAN binds monovalent Cu in oxides too weakly against divalent Cu and the metal, by about 0.1 eV for each Cu atom in our test against measurement. So it makes Cu₂O unstable against CuO and Cu, though the real one is stable.", "Its gap is called direct or indirect in the zone of the magnetic cell, which is twice as large as the crystal's primitive cell and folds its bands.", "r²SCAN can choose the wrong magnetic order, or give one to a crystal that really has none."], "caution": "Some of these results are doubtful; see the notes after them.", "values": {"formation_energy_eV_per_atom": -1.048, "energy_above_hull_meV_per_atom": 115, "cohesive_energy_eV_per_atom": 3.88, "band_gap_eV": 0.26, "gap_is_direct": false, "least_direct_gap_eV": 0.52, "density_g_per_cm3": 9.44, "volume_Å3_per_atom": 13.71, "magnetic_order": "antiferromagnetic", "kind_of_order_is_decided_in_this_method": true, "net_moment_μB_per_formula_unit": 0.0, "formation_energy_with_spin_orbit_eV_per_atom": -0.905, "band_gap_with_spin_orbit_eV": 0.26, "dimensions_of_bonding": 3, "is_polar": false, "nearest_neighbours_Å": {"Cu–O": 1.96, "Bi–O": 2.34}, "neighbours": {"Bi": "8 O (4 at 2.34 and 4 at 2.70 Å)", "Cu": "4 O at 1.96 Å [CuO₄ square]", "O1": "2 Cu at 1.96 Å (180° apart) and 4 Bi at 2.70 Å", "O2": "4 Bi at 2.34 Å"}, "shortest_distances_of_other_pairs_Å": {"Bi–Cu": 3.33, "Bi–Bi": 3.7, "Cu–Cu": 3.92}, "lowest_mixture_of_other_formulas": [{"formula": "Bi2O3", "space_group": "P2_1/c", "share_of_atoms": 0.714, "formation_energy_eV_per_atom": -1.284, "structure_is_from": "the Materials Project"}, {"formula": "CuO", "space_group": "C2/c", "share_of_atoms": 0.286, "formation_energy_eV_per_atom": -0.771, "structure_is_from": "the Materials Project"}], "energy_above_that_mixture_meV_per_atom": 89}, "measured": ["Measured on CuBi2O4 (phase not stated): band gap 1.5 eV (photocathode material).", "Measured on CuBi2O4 (JCPDS 84-1969 phase, P4/ncc): band gap 1.72 eV (powder, UV-vis diffuse reflectance).", "Measured on CuBi2O4 (P4/ncc): band gap 1.7 eV.", "Measured on CuBi2O4 (P4/ncc): density 8.56 g/cm³.", "Measured on Bi2CuO4 (kusachiite, P4/ncc): density 8.5 g/cm³.", "Measured on CuBi2O4 (P4/ncc): volume 14.96 Å³/atom (2 K, diffraction).", "Measured on CuBi2O4 (P4/ncc): volume 14.90 Å³/atom (diffraction).", "Measured on CuBi2O4 (P4/ncc): volume 14.96 Å³/atom (75 K, diffraction)."], "structure": {"cell": {"a": 3.925, "c": 12.461}, "sites": [["Bi", "4e", 0, 0, 0.3517], ["Cu", "2a", 0, 0, 0], ["O", "4c", 0, 0.5, 0], ["O", "4d", 0, 0.5, 0.25]], "relaxed_in": "r²SCAN", "before_relaxation": {"source": "a calculated one from the Alexandria database", "space_group": "I4/mmm", "cell": {"a": 3.963, "c": 12.52}, "sites": [["Bi", "4e", 0, 0, 0.3519], ["Cu", "2a", 0, 0, 0], ["O", "4c", 0, 0.5, 0], ["O", "4d", 0, 0.5, 0.25]]}}, "notes_on_the_results": {"notes": ["Through its 8 O, Bi shares a face with 1 Bi, edges with 8 Bi and 4 Cu, and corners with 4 Bi. Through its 4 O, Cu shares edges with 8 Bi, and corners with 4 Cu (Cu–O–Cu 180°).", "The crystal lies 115 meV per atom above another structure of this formula, a measured one (COD 1006031) in space group P4/ncc. That structure has a formation energy of −1.162 eV per atom and 15.1 Å³ per atom, and is listed with 28 atoms in its primitive cell. On its own mesh of k-points, that structure's gap is 1.4 eV in r²SCAN (a full calculation may find another magnetic order, and a gap that differs by about 1 eV).", "Spin–orbit coupling changes the gap by at most a third, and on average narrows the direct gaps by under a third of the least one, so the bands are taken not to be inverted by it.", "Without a U, the gap in r²SCAN of a compound with moments on an open d shell can be several times too narrow."]}, "run_times": {"relaxation_and_ground_state": ["The learned potential PET-MAD, first guess at the structure, which DFT may not use (7 atoms): 11 s on 4 vCPUs (AMD EPYC).", "r²SCAN single point, 7 runs: from 5 s (7 atoms, 288 k-points, light settings) to 11 s (14 atoms, 144 k-points, spin-polarised, light settings) on 4 vCPUs (AMD EPYC), summing to 57 s.", "r²SCAN single point (14 atoms, 144 k-points, spin-polarised, light settings): 8 s on 16 vCPUs (AMD EPYC).", "r²SCAN relaxation, 6 runs: from 9 s (7 atoms, 400 k-points, spin-polarised, 7 steps) to 30 s (7 atoms, 972 k-points, 5 steps) on 16 vCPUs, summing to 91 s.", "r²SCAN relaxation (7 atoms, 400 k-points, 6 steps): 19 s on 4 vCPUs (AMD EPYC).", "r²SCAN single point with band energies, 3 runs (14 atoms, 200 k-points, spin-polarised): from 11 s (bands at 34 k-points) to 20 s (bands at 61 k-points) on 16 vCPUs (AMD EPYC), summing to 49 s.", "r²SCAN single point with band energies (14 atoms, 72 k-points, bands at 11 k-points, spin-polarised): 17 s on 4 vCPUs (AMD EPYC).", "r²SCAN+SOC single point with band energies, 2 runs (14 atoms, 72 k-points): 13 s (bands at 11 k-points) and 22 s (with a search for the band edges over many further k-points) on 16 vCPUs (AMD EPYC).", "Together these used 56 vCPU-minutes."]}}